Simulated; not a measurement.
{"formula": "RbScGeBr6", "space_group": "P312", "property": "band gap", "method": {"name": "HSE06, without phonons or spin–orbit coupling, but for the values that name the coupling", "program": "dft", "known_error": "In our tests on 31 oxides and halides of Zn, Cd, Ga, In, Ge, Sn or Sb, HSE06's gap was nearly always narrower than the measured one, by 0.55 eV on average."}, "notes": ["HSE06's band edges were sought on its k-mesh, at points where the ground state's bands lie at or near their edges, and where its own levels pointed to a narrower gap. So a place that symmetry doesn't fix is usually taken from those bands, and is only rough.", "Coordinates of k are in the reciprocal axes of the conventional cell."], "values": {"band_gap_eV": 3.79, "gap_type": "indirect, but nearly direct", "valence_top_at": "near k = (0.33, 0.33, 0.32)", "conduction_bottom_at": "near k = (0.67, −0.33, 0.11)", "least_direct_gap_eV": 3.82, "least_direct_gap_at": "near k = (0.33, 0.33, 0.32)", "band_gap_with_spin_orbit_eV": 3.72}, "structure": {"cell": {"a": 7.058, "c": 7.312}, "sites": [["Rb", "1a", 0, 0, 0], ["Sc", "1d", "1/3", "2/3", 0.5], ["Ge", "1f", "2/3", "1/3", 0.5], ["Br", "6l", 0.0143, 0.3781, 0.7123]], "relaxed_in": "r²SCAN+rVV10", "starting_structure": "a calculated one from the Alexandria database"}, "ground_state": {"method": "r²SCAN+rVV10", "program": "dft", "energy_above_hull_meV_per_atom": 34, "band_gap_eV": 2.96, "magnetic_order": "none"}, "notes_on_the_results": {"notes": ["The gap with spin–orbit coupling is HSE06's, less the 0.07 eV that the coupling takes from the gap in r²SCAN on this structure."]}, "run_times": {"this_property": ["HSE06 single point with band energies (9 atoms, 4×4×4 k-mesh, bands at 3 k-points): 38 s on 16 vCPUs (AMD EPYC).", "r²SCAN single point, 2 runs (9 atoms): 9 s (4×4×4 k-mesh) and 11 s (150 k-points) on 4 vCPUs.", "r²SCAN single point with band energies, 2 runs (9 atoms, 4×4×4 k-mesh): 11 s (bands at 15 k-points) and 22 s (bands at 35 k-points) on 4 vCPUs.", "r²SCAN+SOC single point with band energies (9 atoms, 4×4×4 k-mesh, with a search for the band edges over many further k-points): 22 s on 16 vCPUs (AMD EPYC).", "Together these used 20 vCPU-minutes.", "Of these, the runs added for a study of the band edges with spin–orbit coupling (methods run: r²SCAN, r²SCAN+SOC) used 9.4 vCPU-minutes.", "A calculation may also rest on runs that weren't added for it."]}}